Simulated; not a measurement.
{"formula": "Ca3Ga2Cl8", "space_group": "C2/m", "property": "effective masses", "method": {"name": "r²SCAN+rVV10 without spin–orbit coupling or phonons, as the bare bands' conductivity masses, averaged over each edge's carriers at 300 K", "program": "The DFT code and BoltzTraP2 26.3.1", "known_error": "We have no test on bands as narrow as its holes', whose masses depend strongly on the functional, and whose real carriers often hop as small polarons, while in our tests the electrons' masses of 12 semiconductors were 8% off HSE06's."}, "notes": ["The layers lie in the bc plane.", "A carrier's mass is the harmonic mean over directions.", "The distance to the next band is the least at one k-point, among the states within 0.1 eV of the edge.", "Coordinates of k are in the reciprocal axes of the conventional cell.", "The remaining notes are on the crystal's structure and ground state.", "The gap of a halide in r²SCAN+rVV10 is typically 25 to 35% too narrow, by our tests."], "structure": {"cell": {"a": 14.646, "b": 8.025, "c": 6.927, "beta": 108.92}, "sites": [["Ca", "2a", 0, 0, 0], ["Ca", "4h", 0, 0.2579, 0.5], ["Ga", "4i", 0.2828, 0, 0.8502], ["Cl", "4i", 0.1043, 0, 0.4065], ["Cl", "4i", 0.3862, 0, 0.5669], ["Cl", "8j", 0.1089, 0.2386, 0.9016]], "relaxed_in": "r²SCAN+rVV10", "starting_structure": "a calculated one from the Alexandria database"}, "values": {"electron_mass_mₑ": 0.75, "electron_masses_by_direction_mₑ": {"along b": 0.57, "at 24° from [101]": 0.68, "at 17° from [10−1]": 1.3}, "electron_mass_within_layers_mₑ": 0.73, "electron_density_of_states_mass_mₑ": 0.74, "effective_density_of_conduction_states_at_300_K_per_cm3": 1.6e+19, "conduction_bottom_at": "zone-boundary point k = (1, 0, 0)", "distance_to_the_next_conduction_band_eV": 0.29, "hole_mass_mₑ": 3.1, "hole_masses_by_direction_mₑ": {"at 7° from a": 1.7, "at 7° from the normal to the ab plane": 3.9, "along b": 7.8}, "hole_mass_within_layers_mₑ": 4.5, "hole_density_of_states_mass_mₑ": 8.4, "effective_density_of_valence_states_at_300_K_per_cm3": 6.1e+20, "valence_top_at": "near k = (0.31, 0.13, 0.28)", "distance_to_the_next_valence_band_eV": 0.01}, "ground_state": {"method": "r²SCAN+rVV10", "program": "dft", "energy_above_hull_meV_per_atom": 101, "magnetic_order": "none"}, "run_times": {"this_property": ["r²SCAN+rVV10 single point with band energies, 5 runs (13 atoms, 30 k-points): from 14 s (bands at 42 k-points) to 28 s (bands at 320 k-points) on 16 vCPUs (Intel Xeon), summing to 1.7 min.", "r²SCAN+rVV10 single point with band energies (13 atoms, 30 k-points, bands at 1 k-point): 10 s on 4 vCPUs (Intel Xeon).", "BoltzTraP2, band interpolation and Boltzmann transport (13 atoms, 5 bands, 562 irreducible k-points): 5 s on 4 vCPUs (AMD EPYC).", "Together these used 29 vCPU-minutes."]}}